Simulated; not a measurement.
{"material": "amorphous B₀.₆Nb₀.₄O₁.₉ on InGaSb₂", "family": "amorphous insulators on silicon, germanium and other cubic channels", "design": {"channel": "InGaSb2", "host": "B", "guest": "Nb", "share": 0.4, "nitrogen": 0}, "what": "one cell of amorphous B₀.₆Nb₀.₄O₁.₉", "formula": "Nb16B24O76", "method": "Quenched from the melt with the learned potential PET-MAD, which also gave the vibrations, and relaxed with its cell in r²SCAN (our DFT code). The gap with vibrations is from one snapshot, so its difference from the gap at rest is noisy. A gap is at Γ. It passes over one filled level for every 20 anions, and up to as many empty ones that are spread over fewer than ten atoms. The optical permittivity is from r²SCAN in VASP.", "check_against_measurements": {"summary": "This method failed its check, against internal photoemission from one group on 12 channels and photoemission from seven groups on silicon. Between channels, a change in the insulator's conduction edge over the channel's valence edge was 0.68 eV off (root mean square), where 0.5 was allowed and predicting no change gives 0.70. A change of insulator was 0.69 eV off for electrons, against 0.64, and 0.87 for holes, against 0.92. Without silica, both were about twice as far off as predicting no change. Against internal photoemission, the conduction edges of insulators other than silica lay 0.5 eV too low on silicon, on average, and 0.5 eV too high on germanium. Barriers for holes were 0.7 eV too high on average, and Al₂O₃'s and HfO₂'s on silicon 0.9 to 2.3 eV too high. Nine of the alloy channels weren't compared, SiGe among them. The channel's gap, which the barrier for electrons subtracts, is unchecked, as are the density, the permittivity and the bonds.", "properties": {}}, "caveats": ["By our own rule, a cell is partly crystallised if its cations' strongest Bragg peak is over half a perfect crystal's. Glassy ones have 0.15 to 0.4 of it, and some lie between.", "The hybrid's gaps of these glasses can miss those of real films by about 2 eV either way. Silica's is 9.9 eV against a measured 8.9 (Afanas'ev and Stesmans, 2000)."], "quench_ps": 14.7, "partly_crystallised": false, "density_g_cm3": 2.63, "optical_permittivity_zz": 2.795, "gap_ev": {"r2scan": 3.959, "hse06": 5.097, "dielectric_dependent_pbe0": 6.918, "dielectric_dependent_pbe0_with_vibrations": 6.586}, "cations": {"B": {"anions_around": 3.083, "median_bond_angstrom": 1.369}, "Nb": {"anions_around": 5.312, "median_bond_angstrom": 1.943}}, "largest_force_left_ev_angstrom": 0.174, "structure_from_learned_potential": {"lattice_angstrom": [[12.269, 0.0, 0.0], [0.0, 12.269, 0.0], [0.0, 0.0, 12.269]], "sites_fractional": [["O", 0.1959, 0.3846, 0.8001], ["O", 0.4027, 0.5413, 0.3085], ["O", 0.3538, 0.1666, 0.2366], ["O", 0.0972, 0.7497, 0.2517], ["O", 0.8107, 0.3292, 0.1611], ["O", 0.0256, 0.1591, 0.6762], ["O", 0.2074, 0.1347, 0.4704], ["Nb", 0.9422, 0.4442, 0.5638], ["O", 0.3706, 0.0973, 0.7309], ["O", 0.2087, 0.0488, 0.0792], ["O", 0.2484, 0.3813, 0.2251], ["O", 0.6106, 0.0573, 0.6723], ["O", 0.4004, 0.3304, 0.3808], ["O", 0.6757, 0.4342, 0.0102], ["B", 0.6446, 0.8136, 0.8377], ["O", 0.0358, 0.3067, 0.8829], ["Nb", 0.3931, 0.2281, 0.6875], ["B", 0.0991, 0.0485, 0.0991], ["O", 0.817, 0.4806, 0.4827], ["O", 0.8732, 0.7997, 0.1794], ["O", 0.7549, 0.8162, 0.8571], ["Nb", 0.9442, 0.2548, 0.766], ["Nb", 0.5231, 0.4196, 0.3597], ["B", 0.2933, 0.5608, 0.3263], ["Nb", 0.4416, 0.8536, 0.2915], ["O", 0.1993, 0.3811, 0.9792], ["B", 0.6005, 0.4491, 0.9301], ["O", 0.7303, 0.6956, 0.0074], ["O", 0.4999, 0.396, 0.943], ["B", 0.5917, 0.7344, 0.4548], ["B", 0.6976, 0.5393, 0.7661], ["B", 0.7558, 0.1151, 0.4991], ["O", 0.5759, 0.7636, 0.9107], ["O", 0.5838, 0.2427, 0.0898], ["O", 0.2403, 0.5278, 0.4166], ["O", 0.8456, 0.0841, 0.441], ["B", 0.1335, 0.6455, 0.2376], ["O", 0.0343, 0.0725, 0.4696], ["O", 0.4578, 0.994, 0.3921], ["O", 0.5579, 0.2709, 0.7035], ["Nb", 0.672, 0.1764, 0.7215], ["O", 0.6083, 0.1582, 0.8783], ["B", 0.798, 0.7495, 0.9361], ["O", 0.626, 0.3212, 0.3024], ["O", 0.9072, 0.7351, 0.9413], ["B", 0.161, 0.4604, 0.4529], ["O", 0.3206, 0.8203, 0.3935], ["O", 0.0741, 0.3619, 0.6532], ["O", 0.5691, 0.4321, 0.5051], ["Nb", 0.9891, 0.86, 0.2249], ["B", 0.1436, 0.0477, 0.445], ["B", 0.9034, 0.5706, 0.774], ["B", 0.9387, 0.0336, 0.4186], ["O", 0.0651, 0.561, 0.2135], ["O", 0.5131, 0.6669, 0.5041], ["O", 0.1298, 0.1941, 0.2701], ["O", 0.9724, 0.2937, 0.4949], ["Nb", 0.2618, 0.2784, 0.3166], ["O", 0.001, 0.3129, 0.1924], ["O", 0.3928, 0.5727, 0.6129], ["B", 0.5245, 0.8327, 0.675], ["Nb", 0.5182, 0.0382, 0.519], ["O", 0.9485, 0.9515, 0.346], ["O", 0.8209, 0.1825, 0.8087], ["O", 0.0409, 0.1442, 0.1062], ["O", 0.983, 0.5829, 0.851], ["B", 0.9149, 0.3698, 0.1538], ["B", 0.1879, 0.3771, 0.683], ["O", 0.3894, 0.4146, 0.7318], ["O", 0.5537, 0.6358, 0.0516], ["O", 0.7623, 0.1818, 0.5874], ["O", 0.4967, 0.8996, 0.5908], ["O", 0.3548, 0.5216, 0.0539], ["Nb", 0.4972, 0.2187, 0.9517], ["O", 0.1754, 0.3473, 0.4457], ["B", 0.2552, 0.901, 0.3572], ["O", 0.0278, 0.619, 0.0357], ["Nb", 0.3496, 0.0505, 0.1471], ["O", 0.8708, 0.3596, 0.6883], ["O", 0.6311, 0.5478, 0.3533], ["Nb", 0.0954, 0.2287, 0.5506], ["O", 0.9283, 0.4709, 0.1095], ["O", 0.2431, 0.6252, 0.2502], ["O", 0.6166, 0.5042, 0.835], ["O", 0.6775, 0.5534, 0.659], ["O", 0.6587, 0.0729, 0.464], ["Nb", 0.333, 0.4416, 0.8951], ["O", 0.7982, 0.5636, 0.8105], ["O", 0.2375, 0.2703, 0.6447], ["B", 0.3412, 0.489, 0.6618], ["O", 0.2353, 0.4687, 0.6309], ["Nb", 0.4459, 0.5836, 0.1468], ["O", 0.3104, 0.5715, 0.8526], ["O", 0.9336, 0.5591, 0.6672], ["O", 0.4264, 0.7347, 0.1986], ["O", 0.4738, 0.7332, 0.6842], ["O", 0.606, 0.8595, 0.7454], ["B", 0.0574, 0.2179, 0.189], ["B", 0.0078, 0.5483, 0.1189], ["Nb", 0.6788, 0.5499, 0.4985], ["B", 0.4583, 0.6591, 0.6037], ["O", 0.4703, 0.9538, 0.1755], ["B", 0.9702, 0.6436, 0.9439], ["O", 0.17, 0.9464, 0.4132], ["O", 0.5381, 0.4582, 0.1841], ["O", 0.4466, 0.1704, 0.5465], ["O", 0.2841, 0.9386, 0.2554], ["O", 0.5646, 0.8029, 0.373], ["O", 0.3814, 0.2577, 0.8614], ["Nb", 0.6588, 0.3548, 0.1488], ["B", 0.6204, 0.6999, 0.9908], ["O", 0.6952, 0.7084, 0.4855], ["O", 0.4222, 0.1042, 0.0211], ["B", 0.1373, 0.3551, 0.8928], ["O", 0.0451, 0.9521, 0.113], ["O", 0.0601, 0.4993, 0.4811]]}, "structure_after_r2scan": {"lattice_angstrom": [[12.172, 0.326, 0.01], [0.326, 12.569, -0.09], [0.01, -0.09, 12.23]], "sites_fractional": [["O", 0.1888, 0.3853, 0.8049], ["O", 0.4108, 0.5353, 0.3014], ["O", 0.3615, 0.1521, 0.257], ["O", 0.0925, 0.7548, 0.2739], ["O", 0.8322, 0.3283, 0.1527], ["O", 0.0168, 0.168, 0.6504], ["O", 0.2014, 0.1084, 0.4869], ["Nb", 0.9646, 0.458, 0.5573], ["O", 0.3567, 0.0481, 0.7276], ["O", 0.211, 0.0671, 0.0853], ["O", 0.2715, 0.3714, 0.2198], ["O", 0.6281, 0.042, 0.6498], ["O", 0.4284, 0.3279, 0.3787], ["O", 0.6888, 0.4302, 0.0022], ["B", 0.6384, 0.8043, 0.8366], ["O", 0.0178, 0.3141, 0.8673], ["Nb", 0.3787, 0.1762, 0.6938], ["B", 0.1054, 0.06, 0.124], ["O", 0.8449, 0.5135, 0.4723], ["O", 0.8863, 0.8185, 0.1679], ["O", 0.7478, 0.8149, 0.8591], ["Nb", 0.9355, 0.2639, 0.7426], ["Nb", 0.5442, 0.4191, 0.3535], ["B", 0.3058, 0.5529, 0.3466], ["Nb", 0.4316, 0.8475, 0.2801], ["O", 0.1463, 0.4147, 0.9799], ["B", 0.6187, 0.4254, 0.9159], ["O", 0.7363, 0.6939, 0.0068], ["O", 0.5267, 0.3666, 0.9273], ["B", 0.5583, 0.7209, 0.4516], ["B", 0.7119, 0.5215, 0.7604], ["B", 0.7423, 0.135, 0.4714], ["O", 0.5763, 0.7432, 0.9031], ["O", 0.6183, 0.2347, 0.0757], ["O", 0.2866, 0.5009, 0.4395], ["O", 0.839, 0.1317, 0.4131], ["B", 0.1281, 0.6493, 0.2674], ["O", 0.0231, 0.0911, 0.4434], ["O", 0.4738, 0.9721, 0.373], ["O", 0.5332, 0.2448, 0.6883], ["Nb", 0.6637, 0.1683, 0.7015], ["O", 0.6123, 0.1406, 0.8635], ["B", 0.7988, 0.7494, 0.935], ["O", 0.6499, 0.3228, 0.2949], ["O", 0.9093, 0.7345, 0.9335], ["B", 0.2074, 0.4511, 0.4988], ["O", 0.312, 0.8258, 0.3862], ["O", 0.0792, 0.3566, 0.6498], ["O", 0.5945, 0.4314, 0.5003], ["Nb", 0.9923, 0.8723, 0.2348], ["B", 0.1297, 0.0446, 0.4377], ["B", 0.9135, 0.5581, 0.7864], ["B", 0.9233, 0.0601, 0.3975], ["O", 0.0618, 0.5712, 0.2322], ["O", 0.4685, 0.6726, 0.4951], ["O", 0.1424, 0.2143, 0.3024], ["O", 0.9857, 0.3152, 0.4743], ["Nb", 0.2875, 0.2825, 0.3229], ["O", 0.0183, 0.3317, 0.2103], ["O", 0.3535, 0.5969, 0.6193], ["B", 0.5219, 0.8263, 0.6696], ["Nb", 0.5305, 0.0178, 0.5039], ["O", 0.9209, 0.9662, 0.3432], ["O", 0.8105, 0.1986, 0.781], ["O", 0.0431, 0.151, 0.1506], ["O", 0.9848, 0.5689, 0.8722], ["B", 0.9284, 0.38, 0.1631], ["B", 0.1906, 0.3607, 0.6897], ["O", 0.3561, 0.4961, 0.7833], ["O", 0.5634, 0.6304, 0.0533], ["O", 0.7334, 0.1985, 0.5627], ["O", 0.5084, 0.8858, 0.5774], ["O", 0.3558, 0.531, 0.0465], ["Nb", 0.5098, 0.2157, 0.9411], ["O", 0.2069, 0.3374, 0.4677], ["B", 0.2443, 0.9039, 0.3457], ["O", 0.0187, 0.629, 0.055], ["Nb", 0.3556, 0.0548, 0.1455], ["O", 0.8716, 0.3676, 0.6581], ["O", 0.6361, 0.5496, 0.351], ["Nb", 0.0988, 0.232, 0.5324], ["O", 0.93, 0.4819, 0.1271], ["O", 0.2337, 0.6221, 0.2964], ["O", 0.6323, 0.4712, 0.8161], ["O", 0.6966, 0.5485, 0.6552], ["O", 0.6601, 0.0714, 0.4398], ["Nb", 0.2662, 0.5, 0.9152], ["O", 0.8063, 0.5463, 0.8151], ["O", 0.2374, 0.2538, 0.6608], ["B", 0.3228, 0.516, 0.6797], ["O", 0.2474, 0.4467, 0.6286], ["Nb", 0.4553, 0.5797, 0.1446], ["O", 0.1996, 0.6191, 0.8954], ["O", 0.9524, 0.5531, 0.6813], ["O", 0.4128, 0.7205, 0.1917], ["O", 0.4633, 0.7363, 0.6806], ["O", 0.5956, 0.8529, 0.7471], ["B", 0.0674, 0.2329, 0.2208], ["B", 0.0046, 0.5592, 0.1374], ["Nb", 0.6923, 0.5492, 0.496], ["B", 0.4295, 0.6702, 0.6001], ["O", 0.4601, 0.9351, 0.1553], ["B", 0.9701, 0.6422, 0.9554], ["O", 0.1479, 0.947, 0.3912], ["O", 0.5502, 0.4521, 0.1767], ["O", 0.4351, 0.129, 0.5423], ["O", 0.2816, 0.9429, 0.249], ["O", 0.5494, 0.775, 0.3572], ["O", 0.3885, 0.2273, 0.8457], ["Nb", 0.678, 0.3481, 0.1362], ["B", 0.6262, 0.6901, 0.9885], ["O", 0.6587, 0.6997, 0.5009], ["O", 0.4308, 0.1267, 0.0391], ["B", 0.1107, 0.3673, 0.8878], ["O", 0.0608, 0.9635, 0.1352], ["O", 0.0976, 0.5, 0.5004]]}, "run_times": ["r²SCAN and HSE06 on the channel's crystal in our DFT code (8 atoms): 296 s on 16 vCPUs (Intel Xeon).", "melt, quench and vibrations of the glass with PET-MAD, 6 runs (116 atoms): 2,376 to 4,167 s each on 4 vCPUs (AMD EPYC).", "r²SCAN relaxation of the glass in our DFT code, 6 runs (116 atoms): 283 to 1,138 s each on 16 vCPUs (AMD EPYC, Intel Xeon).", "levels of the glass in our DFT code, once with HSE06 and twice with dielectric-dependent PBE0, 6 runs (116 atoms): 295 to 1,042 s each on 16 vCPUs (AMD EPYC, Intel Xeon).", "melt and quench of the insulator on the channel with PET-MAD, 10 runs (280 atoms): 1,260 to 12,471 s each on 16 vCPUs (AMD EPYC).", "r²SCAN relaxation of the stack in our DFT code, 10 runs (280 atoms): 520 to 901 s each on 16 vCPUs (AMD EPYC, Intel Xeon)."]}